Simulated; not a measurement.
{"series": "the passivants of one As vacancy (at As57, a vacancy of As) in a stack of Al₂O₃ on cation-terminated In₀.₅Ga₀.₅As(001), by the passivant", "what_changes": "the passivant", "about": "These values are gathered from the members' own records, and the series may have further members that aren't given here. A pair of members is compared in the methods that have both. The methods disagree on it if two put it in opposite orders, each by more than any stated margin, and it's otherwise too close to tell if one is within that margin. Signs are counted likewise. A percentage is null where the mean size is within the margin. Agreement between methods doesn't show that they're right.", "quantities": [{"quantity": "the binding energy against the free atoms or radicals, in eV, with the Fermi level at mid-gap in In₀.₅Ga₀.₅As", "methods_and_checks": ["Plane-wave PAW DFT, with waves that fade out about a cutoff of 510 eV and end at 561, the one k-point (¼, ¼, ¼) and 0.01 eV of Gaussian smearing. The meta-GGA r²SCAN and the screened hybrid HSE06 each relaxed all the atoms, at a fixed lattice. The learned potential PET-MAD proposed the forms. Each defect is in its lowest held charge, and a group such as OH is whole unless a note says otherwise. A layer's band edges are calculated apart, in the same functional on a k-mesh, and lined up by the potential at its inner atoms. They are the bulk material's, and lack a thin layer's confinement, though a monolayer's are those of the lone sheet. A crystal's have r²SCAN's shift from spin–orbit coupling, which nothing else has, and a glass's lie in the tails of its bands. Against 10 measured activation energies of H₂'s reaction with dangling bonds and of the H's loss, with zero-point terms, HSE06 was 0.35 eV off on average (16% of their size). That missed our marks, but beat predicting no change between like cases. The others' mean misses were: HISS 0.36 eV (17%), r²SCAN 0.39 eV (18%). At the Si and Ge of a channel, its barriers counted from H₂ in the gas were on average 0.33 eV too low (21%), and its energies to free an H atom 0.48 eV too high (18%). Some of the measured barriers count from H₂ dissolved in the oxide, which could move that first error by 0.1 eV (6%) either way. Those are all in Si, SiGe, SiC or SiO₂, and no other material's, passivant's or step's energy was checked. r²SCAN's anharmonic X–H stretches were on average 2.6% from 12 measured ones, some of them on free surfaces. That failed our check, as it did no better between like cases than predicting no change. Against 10 measured levels of dangling bonds at Si and SiC under SiO₂, HSE06 was 0.58 eV off on average (28% of the gap). That failed our check, as it did no better between like cases than predicting no change. On Si its +1/0 levels were on average 0.31 eV too low (28%), and its 0/−1 levels 0.13 eV too high (12%). On SiC those of a C adatom over a second-layer C, which may not be the measured centre, were 2.01 eV too high (62%). Against 46 measured levels of main-group defects in bulk crystals, placed in the middle of such stacks' channels, HSE06 gave a value for 43, and was 0.13 eV off on average (7% of the gap). That missed our marks, but beat predicting no change between like cases. Against 24 measured levels of transition metals placed likewise, HSE06 was 0.18 eV off on average (13% of the gap). That passed our check. Against 9 measured levels in insulators, which are less surely assigned, HSE06 gave a value for 7, and was 0.54 eV off on average (8% of the insulator's calculated gap), mostly too low. That missed our marks, but beat predicting no change between like cases. Against 36 measured valence offsets at insulators, HSE06 was 0.73 eV off on average (36% of their size), mostly too low. That missed our marks, but beat predicting no change between like cases. HSE06's isotropic hyperfine couplings were a median of 22% from 9 measured ones. That missed our marks, but beat predicting no change between like cases. For Al₂O₃ on cation-terminated In₀.₅Ga₀.₅As(001), the HSE06 barrier for holes from In₀.₅Ga₀.₅As into amorphous Al₂O₃, as a mean over its interfaces, is 0.50 eV (19%) under one laboratory's measurement. For Al₂O₃ on cation-terminated In₀.₅Ga₀.₅As(001), the HSE06 barrier for electrons from the valence edge of In₀.₅Ga₀.₅As into amorphous Al₂O₃, as a mean over its interfaces, is 0.08 eV (2%) under the median of 2 laboratories' measurements. On Al₂O₃ on cation-terminated In₀.₅Ga₀.₅As(001): The disorder of so small a cell leaves a built-in field of about 0.5 V/nm in the film, in HSE06, which shifts its levels with depth."], "members": [{"member": "F", "note": "At mid-gap HSE06 has the charge +1 when bare, and +2 with the passivant. Bare: In HSE06's charge −3 a neighbouring In has moved into the vacant site and left its own, which makes another defect. So a level between such a charge and another joins two different defects.", "HSE06": 4.53, "HISS": 4.7, "r²SCAN": 4.8}, {"member": "H", "note": "At mid-gap HSE06 has the charge +1 when bare, and 0 with the passivant. Bare: In HSE06's charge −3 a neighbouring In has moved into the vacant site and left its own, which makes another defect. So a level between such a charge and another joins two different defects.", "HSE06": 2.33, "HISS": 2.39, "r²SCAN": 2.48}], "agreement": {"margin": 0.05, "all methods": {"on_each_member's_sign": {"agree": 2, "disagree": 0}, "on_each_pair's_order": {"agree": 1, "disagree": 0}}, "HISS against HSE06": {"on_each_member's_sign": {"agree": 2, "disagree": 0}, "on_each_pair's_order": {"agree": 1, "disagree": 0}, "mean_difference": 0.115, "mean_absolute_difference_as_percent_of_the_mean_size": 3.4, "mean_absolute_difference_in_changes_between_members_as_percent_of_their_mean_size": 5.0}, "r²SCAN against HSE06": {"on_each_member's_sign": {"agree": 2, "disagree": 0}, "on_each_pair's_order": {"agree": 1, "disagree": 0}, "mean_difference": 0.21, "mean_absolute_difference_as_percent_of_the_mean_size": 6.1, "mean_absolute_difference_in_changes_between_members_as_percent_of_their_mean_size": 5.5}}}, {"quantity": "the energy that passivation takes up, in eV, with atoms exchanged with their elements and the Fermi level at mid-gap in In₀.₅Ga₀.₅As", "methods_and_checks": ["Plane-wave PAW DFT, with waves that fade out about a cutoff of 510 eV and end at 561, the one k-point (¼, ¼, ¼) and 0.01 eV of Gaussian smearing. The meta-GGA r²SCAN and the screened hybrid HSE06 each relaxed all the atoms, at a fixed lattice. The learned potential PET-MAD proposed the forms. Each defect is in its lowest held charge, and a group such as OH is whole unless a note says otherwise. A layer's band edges are calculated apart, in the same functional on a k-mesh, and lined up by the potential at its inner atoms. They are the bulk material's, and lack a thin layer's confinement, though a monolayer's are those of the lone sheet. A crystal's have r²SCAN's shift from spin–orbit coupling, which nothing else has, and a glass's lie in the tails of its bands. Against 10 measured activation energies of H₂'s reaction with dangling bonds and of the H's loss, with zero-point terms, HSE06 was 0.35 eV off on average (16% of their size). That missed our marks, but beat predicting no change between like cases. The others' mean misses were: HISS 0.36 eV (17%), r²SCAN 0.39 eV (18%). At the Si and Ge of a channel, its barriers counted from H₂ in the gas were on average 0.33 eV too low (21%), and its energies to free an H atom 0.48 eV too high (18%). Some of the measured barriers count from H₂ dissolved in the oxide, which could move that first error by 0.1 eV (6%) either way. Those are all in Si, SiGe, SiC or SiO₂, and no other material's, passivant's or step's energy was checked. r²SCAN's anharmonic X–H stretches were on average 2.6% from 12 measured ones, some of them on free surfaces. That failed our check, as it did no better between like cases than predicting no change. Against 10 measured levels of dangling bonds at Si and SiC under SiO₂, HSE06 was 0.58 eV off on average (28% of the gap). That failed our check, as it did no better between like cases than predicting no change. On Si its +1/0 levels were on average 0.31 eV too low (28%), and its 0/−1 levels 0.13 eV too high (12%). On SiC those of a C adatom over a second-layer C, which may not be the measured centre, were 2.01 eV too high (62%). Against 46 measured levels of main-group defects in bulk crystals, placed in the middle of such stacks' channels, HSE06 gave a value for 43, and was 0.13 eV off on average (7% of the gap). That missed our marks, but beat predicting no change between like cases. Against 24 measured levels of transition metals placed likewise, HSE06 was 0.18 eV off on average (13% of the gap). That passed our check. Against 9 measured levels in insulators, which are less surely assigned, HSE06 gave a value for 7, and was 0.54 eV off on average (8% of the insulator's calculated gap), mostly too low. That missed our marks, but beat predicting no change between like cases. Against 36 measured valence offsets at insulators, HSE06 was 0.73 eV off on average (36% of their size), mostly too low. That missed our marks, but beat predicting no change between like cases. HSE06's isotropic hyperfine couplings were a median of 22% from 9 measured ones. That missed our marks, but beat predicting no change between like cases. For Al₂O₃ on cation-terminated In₀.₅Ga₀.₅As(001), the HSE06 barrier for holes from In₀.₅Ga₀.₅As into amorphous Al₂O₃, as a mean over its interfaces, is 0.50 eV (19%) under one laboratory's measurement. For Al₂O₃ on cation-terminated In₀.₅Ga₀.₅As(001), the HSE06 barrier for electrons from the valence edge of In₀.₅Ga₀.₅As into amorphous Al₂O₃, as a mean over its interfaces, is 0.08 eV (2%) under the median of 2 laboratories' measurements. On Al₂O₃ on cation-terminated In₀.₅Ga₀.₅As(001): The disorder of so small a cell leaves a built-in field of about 0.5 V/nm in the film, in HSE06, which shifts its levels with depth."], "members": [{"member": "F", "note": "At mid-gap HSE06 has the charge +1 when bare, and +2 with the passivant. Bare: In HSE06's charge −3 a neighbouring In has moved into the vacant site and left its own, which makes another defect. So a level between such a charge and another joins two different defects.", "HSE06": -3.75, "HISS": -4.05, "r²SCAN": -3.94}, {"member": "H", "note": "At mid-gap HSE06 has the charge +1 when bare, and 0 with the passivant. Bare: In HSE06's charge −3 a neighbouring In has moved into the vacant site and left its own, which makes another defect. So a level between such a charge and another joins two different defects.", "HSE06": -0.06, "HISS": -0.13, "r²SCAN": -0.15}], "agreement": {"margin": 0.05, "all methods": {"on_each_member's_sign": {"agree": 2, "disagree": 0}, "on_each_pair's_order": {"agree": 1, "disagree": 0}}, "HISS against HSE06": {"on_each_member's_sign": {"agree": 2, "disagree": 0}, "on_each_pair's_order": {"agree": 1, "disagree": 0}, "mean_difference": -0.185, "mean_absolute_difference_as_percent_of_the_mean_size": 9.7, "mean_absolute_difference_in_changes_between_members_as_percent_of_their_mean_size": 6.2}, "r²SCAN against HSE06": {"on_each_member's_sign": {"agree": 2, "disagree": 0}, "on_each_pair's_order": {"agree": 1, "disagree": 0}, "mean_difference": -0.14, "mean_absolute_difference_as_percent_of_the_mean_size": 7.3, "mean_absolute_difference_in_changes_between_members_as_percent_of_their_mean_size": 2.7}}}, {"quantity": "the level +2/+1 with the passivant, in eV over the valence edge of In₀.₅Ga₀.₅As", "methods_and_checks": ["Plane-wave PAW DFT, with waves that fade out about a cutoff of 510 eV and end at 561, the one k-point (¼, ¼, ¼) and 0.01 eV of Gaussian smearing. The meta-GGA r²SCAN and the screened hybrid HSE06 each relaxed all the atoms, at a fixed lattice. The learned potential PET-MAD proposed the forms. Each defect is in its lowest held charge, and a group such as OH is whole unless a note says otherwise. A layer's band edges are calculated apart, in the same functional on a k-mesh, and lined up by the potential at its inner atoms. They are the bulk material's, and lack a thin layer's confinement, though a monolayer's are those of the lone sheet. A crystal's have r²SCAN's shift from spin–orbit coupling, which nothing else has, and a glass's lie in the tails of its bands. Against 10 measured activation energies of H₂'s reaction with dangling bonds and of the H's loss, with zero-point terms, HSE06 was 0.35 eV off on average (16% of their size). That missed our marks, but beat predicting no change between like cases. The others' mean misses were: HISS 0.36 eV (17%), r²SCAN 0.39 eV (18%). At the Si and Ge of a channel, its barriers counted from H₂ in the gas were on average 0.33 eV too low (21%), and its energies to free an H atom 0.48 eV too high (18%). Some of the measured barriers count from H₂ dissolved in the oxide, which could move that first error by 0.1 eV (6%) either way. Those are all in Si, SiGe, SiC or SiO₂, and no other material's, passivant's or step's energy was checked. r²SCAN's anharmonic X–H stretches were on average 2.6% from 12 measured ones, some of them on free surfaces. That failed our check, as it did no better between like cases than predicting no change. Against 10 measured levels of dangling bonds at Si and SiC under SiO₂, HSE06 was 0.58 eV off on average (28% of the gap). That failed our check, as it did no better between like cases than predicting no change. On Si its +1/0 levels were on average 0.31 eV too low (28%), and its 0/−1 levels 0.13 eV too high (12%). On SiC those of a C adatom over a second-layer C, which may not be the measured centre, were 2.01 eV too high (62%). Against 46 measured levels of main-group defects in bulk crystals, placed in the middle of such stacks' channels, HSE06 gave a value for 43, and was 0.13 eV off on average (7% of the gap). That missed our marks, but beat predicting no change between like cases. Against 24 measured levels of transition metals placed likewise, HSE06 was 0.18 eV off on average (13% of the gap). That passed our check. Against 9 measured levels in insulators, which are less surely assigned, HSE06 gave a value for 7, and was 0.54 eV off on average (8% of the insulator's calculated gap), mostly too low. That missed our marks, but beat predicting no change between like cases. Against 36 measured valence offsets at insulators, HSE06 was 0.73 eV off on average (36% of their size), mostly too low. That missed our marks, but beat predicting no change between like cases. HSE06's isotropic hyperfine couplings were a median of 22% from 9 measured ones. That missed our marks, but beat predicting no change between like cases. For Al₂O₃ on cation-terminated In₀.₅Ga₀.₅As(001), the HSE06 barrier for holes from In₀.₅Ga₀.₅As into amorphous Al₂O₃, as a mean over its interfaces, is 0.50 eV (19%) under one laboratory's measurement. For Al₂O₃ on cation-terminated In₀.₅Ga₀.₅As(001), the HSE06 barrier for electrons from the valence edge of In₀.₅Ga₀.₅As into amorphous Al₂O₃, as a mean over its interfaces, is 0.08 eV (2%) under the median of 2 laboratories' measurements. On Al₂O₃ on cation-terminated In₀.₅Ga₀.₅As(001): The disorder of so small a cell leaves a built-in field of about 0.5 V/nm in the film, in HSE06, which shifts its levels with depth."], "members": [{"member": "F", "note": "In HSE06 these two charges are never the lowest together. Bare: In HSE06's charge −3 a neighbouring In has moved into the vacant site and left its own, which makes another defect. So a level between such a charge and another joins two different defects.", "HSE06": 0.59, "HISS": 0.81, "TASK": 0.51, "r²SCAN": 0.33}, {"member": "H", "note": "In HSE06 these two charges are never the lowest together. Bare: In HSE06's charge −3 a neighbouring In has moved into the vacant site and left its own, which makes another defect. So a level between such a charge and another joins two different defects.", "HSE06": 0.42, "HISS": 0.59, "TASK": 0.19, "r²SCAN": 0.16}], "agreement": {"margin": 0.05, "HISS against HSE06": {"on_each_member's_sign": {"agree": 2, "disagree": 0}, "on_each_pair's_order": {"agree": 1, "disagree": 0}, "mean_difference": 0.195, "mean_absolute_difference_as_percent_of_the_mean_size": 38.6, "mean_absolute_difference_in_changes_between_members_as_percent_of_their_mean_size": 29.4}, "TASK against HSE06": {"on_each_member's_sign": {"agree": 2, "disagree": 0}, "on_each_pair's_order": {"agree": 1, "disagree": 0}, "mean_difference": -0.155, "mean_absolute_difference_as_percent_of_the_mean_size": 30.7, "mean_absolute_difference_in_changes_between_members_as_percent_of_their_mean_size": 88.2}, "r²SCAN against HSE06": {"on_each_member's_sign": {"agree": 2, "disagree": 0}, "on_each_pair's_order": {"agree": 1, "disagree": 0}, "mean_difference": -0.26, "mean_absolute_difference_as_percent_of_the_mean_size": 51.5, "mean_absolute_difference_in_changes_between_members_as_percent_of_their_mean_size": 0.0}}}, {"quantity": "the level +2/0 with the passivant, in eV over the valence edge of In₀.₅Ga₀.₅As", "methods_and_checks": ["Plane-wave PAW DFT, with waves that fade out about a cutoff of 510 eV and end at 561, the one k-point (¼, ¼, ¼) and 0.01 eV of Gaussian smearing. The meta-GGA r²SCAN and the screened hybrid HSE06 each relaxed all the atoms, at a fixed lattice. The learned potential PET-MAD proposed the forms. Each defect is in its lowest held charge, and a group such as OH is whole unless a note says otherwise. A layer's band edges are calculated apart, in the same functional on a k-mesh, and lined up by the potential at its inner atoms. They are the bulk material's, and lack a thin layer's confinement, though a monolayer's are those of the lone sheet. A crystal's have r²SCAN's shift from spin–orbit coupling, which nothing else has, and a glass's lie in the tails of its bands. Against 10 measured activation energies of H₂'s reaction with dangling bonds and of the H's loss, with zero-point terms, HSE06 was 0.35 eV off on average (16% of their size). That missed our marks, but beat predicting no change between like cases. The others' mean misses were: HISS 0.36 eV (17%), r²SCAN 0.39 eV (18%). At the Si and Ge of a channel, its barriers counted from H₂ in the gas were on average 0.33 eV too low (21%), and its energies to free an H atom 0.48 eV too high (18%). Some of the measured barriers count from H₂ dissolved in the oxide, which could move that first error by 0.1 eV (6%) either way. Those are all in Si, SiGe, SiC or SiO₂, and no other material's, passivant's or step's energy was checked. r²SCAN's anharmonic X–H stretches were on average 2.6% from 12 measured ones, some of them on free surfaces. That failed our check, as it did no better between like cases than predicting no change. Against 10 measured levels of dangling bonds at Si and SiC under SiO₂, HSE06 was 0.58 eV off on average (28% of the gap). That failed our check, as it did no better between like cases than predicting no change. On Si its +1/0 levels were on average 0.31 eV too low (28%), and its 0/−1 levels 0.13 eV too high (12%). On SiC those of a C adatom over a second-layer C, which may not be the measured centre, were 2.01 eV too high (62%). Against 46 measured levels of main-group defects in bulk crystals, placed in the middle of such stacks' channels, HSE06 gave a value for 43, and was 0.13 eV off on average (7% of the gap). That missed our marks, but beat predicting no change between like cases. Against 24 measured levels of transition metals placed likewise, HSE06 was 0.18 eV off on average (13% of the gap). That passed our check. Against 9 measured levels in insulators, which are less surely assigned, HSE06 gave a value for 7, and was 0.54 eV off on average (8% of the insulator's calculated gap), mostly too low. That missed our marks, but beat predicting no change between like cases. Against 36 measured valence offsets at insulators, HSE06 was 0.73 eV off on average (36% of their size), mostly too low. That missed our marks, but beat predicting no change between like cases. HSE06's isotropic hyperfine couplings were a median of 22% from 9 measured ones. That missed our marks, but beat predicting no change between like cases. For Al₂O₃ on cation-terminated In₀.₅Ga₀.₅As(001), the HSE06 barrier for holes from In₀.₅Ga₀.₅As into amorphous Al₂O₃, as a mean over its interfaces, is 0.50 eV (19%) under one laboratory's measurement. For Al₂O₃ on cation-terminated In₀.₅Ga₀.₅As(001), the HSE06 barrier for electrons from the valence edge of In₀.₅Ga₀.₅As into amorphous Al₂O₃, as a mean over its interfaces, is 0.08 eV (2%) under the median of 2 laboratories' measurements. On Al₂O₃ on cation-terminated In₀.₅Ga₀.₅As(001): The disorder of so small a cell leaves a built-in field of about 0.5 V/nm in the film, in HSE06, which shifts its levels with depth."], "members": [{"member": "F", "note": "Bare: In HSE06's charge −3 a neighbouring In has moved into the vacant site and left its own, which makes another defect. So a level between such a charge and another joins two different defects.", "HSE06": 0.28, "HISS": 0.5, "TASK": 0.13, "r²SCAN": 0.05}, {"member": "H", "note": "Bare: In HSE06's charge −3 a neighbouring In has moved into the vacant site and left its own, which makes another defect. So a level between such a charge and another joins two different defects.", "HSE06": 0.13, "HISS": 0.29, "TASK": -0.08, "r²SCAN": -0.1}], "agreement": {"margin": 0.05, "HISS against HSE06": {"on_each_member's_sign": {"agree": 2, "disagree": 0}, "on_each_pair's_order": {"agree": 1, "disagree": 0}, "mean_difference": 0.19, "mean_absolute_difference_as_percent_of_the_mean_size": 92.7, "mean_absolute_difference_in_changes_between_members_as_percent_of_their_mean_size": 40.0}, "TASK against HSE06": {"on_each_member's_sign": {"agree": 1, "disagree": 1}, "on_each_pair's_order": {"agree": 1, "disagree": 0}, "mean_difference": -0.18, "mean_absolute_difference_as_percent_of_the_mean_size": 87.8, "mean_absolute_difference_in_changes_between_members_as_percent_of_their_mean_size": 40.0}, "r²SCAN against HSE06": {"on_each_member's_sign": {"agree": 0, "disagree": 1, "too_close_to_tell": 1}, "on_each_pair's_order": {"agree": 1, "disagree": 0}, "mean_difference": -0.23, "mean_absolute_difference_as_percent_of_the_mean_size": 112.2, "mean_absolute_difference_in_changes_between_members_as_percent_of_their_mean_size": 0.0}}}, {"quantity": "the level +1/0 with the passivant, in eV over the valence edge of In₀.₅Ga₀.₅As", "methods_and_checks": ["Plane-wave PAW DFT, with waves that fade out about a cutoff of 510 eV and end at 561, the one k-point (¼, ¼, ¼) and 0.01 eV of Gaussian smearing. The meta-GGA r²SCAN and the screened hybrid HSE06 each relaxed all the atoms, at a fixed lattice. The learned potential PET-MAD proposed the forms. Each defect is in its lowest held charge, and a group such as OH is whole unless a note says otherwise. A layer's band edges are calculated apart, in the same functional on a k-mesh, and lined up by the potential at its inner atoms. They are the bulk material's, and lack a thin layer's confinement, though a monolayer's are those of the lone sheet. A crystal's have r²SCAN's shift from spin–orbit coupling, which nothing else has, and a glass's lie in the tails of its bands. Against 10 measured activation energies of H₂'s reaction with dangling bonds and of the H's loss, with zero-point terms, HSE06 was 0.35 eV off on average (16% of their size). That missed our marks, but beat predicting no change between like cases. The others' mean misses were: HISS 0.36 eV (17%), r²SCAN 0.39 eV (18%). At the Si and Ge of a channel, its barriers counted from H₂ in the gas were on average 0.33 eV too low (21%), and its energies to free an H atom 0.48 eV too high (18%). Some of the measured barriers count from H₂ dissolved in the oxide, which could move that first error by 0.1 eV (6%) either way. Those are all in Si, SiGe, SiC or SiO₂, and no other material's, passivant's or step's energy was checked. r²SCAN's anharmonic X–H stretches were on average 2.6% from 12 measured ones, some of them on free surfaces. That failed our check, as it did no better between like cases than predicting no change. Against 10 measured levels of dangling bonds at Si and SiC under SiO₂, HSE06 was 0.58 eV off on average (28% of the gap). That failed our check, as it did no better between like cases than predicting no change. On Si its +1/0 levels were on average 0.31 eV too low (28%), and its 0/−1 levels 0.13 eV too high (12%). On SiC those of a C adatom over a second-layer C, which may not be the measured centre, were 2.01 eV too high (62%). Against 46 measured levels of main-group defects in bulk crystals, placed in the middle of such stacks' channels, HSE06 gave a value for 43, and was 0.13 eV off on average (7% of the gap). That missed our marks, but beat predicting no change between like cases. Against 24 measured levels of transition metals placed likewise, HSE06 was 0.18 eV off on average (13% of the gap). That passed our check. Against 9 measured levels in insulators, which are less surely assigned, HSE06 gave a value for 7, and was 0.54 eV off on average (8% of the insulator's calculated gap), mostly too low. That missed our marks, but beat predicting no change between like cases. Against 36 measured valence offsets at insulators, HSE06 was 0.73 eV off on average (36% of their size), mostly too low. That missed our marks, but beat predicting no change between like cases. HSE06's isotropic hyperfine couplings were a median of 22% from 9 measured ones. That missed our marks, but beat predicting no change between like cases. For Al₂O₃ on cation-terminated In₀.₅Ga₀.₅As(001), the HSE06 barrier for holes from In₀.₅Ga₀.₅As into amorphous Al₂O₃, as a mean over its interfaces, is 0.50 eV (19%) under one laboratory's measurement. For Al₂O₃ on cation-terminated In₀.₅Ga₀.₅As(001), the HSE06 barrier for electrons from the valence edge of In₀.₅Ga₀.₅As into amorphous Al₂O₃, as a mean over its interfaces, is 0.08 eV (2%) under the median of 2 laboratories' measurements. On Al₂O₃ on cation-terminated In₀.₅Ga₀.₅As(001): The disorder of so small a cell leaves a built-in field of about 0.5 V/nm in the film, in HSE06, which shifts its levels with depth."], "members": [{"member": "F", "note": "In HSE06 these two charges are never the lowest together. Bare: In HSE06's charge −3 a neighbouring In has moved into the vacant site and left its own, which makes another defect. So a level between such a charge and another joins two different defects.", "HSE06": -0.03, "HISS": 0.19, "TASK": -0.25, "r²SCAN": -0.23}, {"member": "H", "note": "In HSE06 these two charges are never the lowest together. Bare: In HSE06's charge −3 a neighbouring In has moved into the vacant site and left its own, which makes another defect. So a level between such a charge and another joins two different defects.", "HSE06": -0.16, "HISS": -0.01, "TASK": -0.35, "r²SCAN": -0.35}], "agreement": {"margin": 0.05, "HISS against HSE06": {"on_each_member's_sign": {"agree": 0, "disagree": 0, "too_close_to_tell": 2}, "on_each_pair's_order": {"agree": 1, "disagree": 0}, "mean_difference": 0.185, "mean_absolute_difference_as_percent_of_the_mean_size": 194.7, "mean_absolute_difference_in_changes_between_members_as_percent_of_their_mean_size": 53.8}, "TASK against HSE06": {"on_each_member's_sign": {"agree": 1, "disagree": 0, "too_close_to_tell": 1}, "on_each_pair's_order": {"agree": 1, "disagree": 0}, "mean_difference": -0.205, "mean_absolute_difference_as_percent_of_the_mean_size": 215.8, "mean_absolute_difference_in_changes_between_members_as_percent_of_their_mean_size": 23.1}, "r²SCAN against HSE06": {"on_each_member's_sign": {"agree": 1, "disagree": 0, "too_close_to_tell": 1}, "on_each_pair's_order": {"agree": 1, "disagree": 0}, "mean_difference": -0.195, "mean_absolute_difference_as_percent_of_the_mean_size": 205.3, "mean_absolute_difference_in_changes_between_members_as_percent_of_their_mean_size": 7.7}}}]}